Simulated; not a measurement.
{"formula": "SrMn3O6", "space_group": "Cc", "property": "band gap", "method": {"name": "HSE06, without phonons or spin–orbit coupling", "program": "dft", "known_error": "In our tests on 44 magnetic insulators of 3d metals, HSE06 missed the measured gap, mostly an edge of absorption, by 0.7 eV on average, and was usually too wide."}, "notes": ["The least direct gap is taken within one spin.", "HSE06's band edges were sought on its k-mesh, at points where the ground state's bands lie at or near their edges, and where its own levels pointed to a narrower gap. So a place that symmetry doesn't fix is usually taken from those bands, and is only rough.", "Coordinates of k are in the reciprocal axes of the conventional cell.", "The remaining notes are on the crystal's structure and ground state.", "r²SCAN+U can choose the wrong magnetic order, or give one to a crystal that really has none.", "With a U, an order of the d orbitals can distort a crystal far more than it really does."], "values": {"band_gap_eV": 2.21, "gap_type": "indirect, but nearly direct", "valence_top_at": "near k = (0.5, 0.06, 0.12)", "conduction_bottom_at": "near k = (0.11, 0.1, −0.43)", "least_direct_gap_eV": 2.23, "least_direct_gap_at": "near k = (0.06, 0.88, 0.3)", "sizes_of_the_largest_moments_within_atomic_spheres_μB": {"Mn": 3.34}}, "structure": {"cell": {"a": 7.335, "b": 13.495, "c": 4.934, "beta": 92.43}, "sites": [["Sr", "4a", 0, 0.2165, 0], ["Mn", "4a", 0.0076, 0.4098, 0.5474], ["Mn", "4a", 0.1869, 0.0574, 0.4195], ["Mn", "4a", 0.3255, 0.437, 0.9597], ["O", "4a", 0.0196, 0.1535, 0.5234], ["O", "4a", 0.0278, 0.0345, 0.1028], ["O", "4a", 0.189, 0.343, 0.7619], ["O", "4a", 0.1885, 0.4543, 0.3089], ["O", "4a", 0.3194, 0.1531, 0.2428], ["O", "4a", 0.3318, 0.0445, 0.7536]], "relaxed_in": "r²SCAN+U (U = 1.7 eV on Mn)", "starting_structure": "a calculated one from the Alexandria database"}, "ground_state": {"method": "r²SCAN+U", "program": "dft", "energy_above_hull_meV_per_atom": 77, "band_gap_eV": 1.07, "magnetic_order": "ferromagnetic", "kind_of_order_is_decided_in_this_method": false}, "notes_on_the_results": {"notes": ["Both edges belong to the majority spin.", "The remaining notes are on the crystal's structure and ground state.", "The crystal's relaxation began in space group Cmc2_1 with 20 atoms in the primitive cell, and didn't keep that symmetry.", "The gap depends on the magnetic order: on the k-points of the final runs in r²SCAN+U, an order with opposed spins at +4.4 meV per Mn has a gap about 0.4 eV wider than the given order's."]}, "run_times": {"this_property": ["HSE06 single point with band energies (20 atoms, 45 k-points, bands at 13 k-points, spin-polarised): 1.9 min on 16 vCPUs (AMD EPYC)."]}}